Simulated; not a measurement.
{"formula": "Ba5Sr12Ca", "space_group": "Cmmm", "property": "electric field gradients and quadrupole couplings", "method": {"name": "r²SCAN", "program": "dft", "known_error": "In our tests on 74 crystals, none a known magnet or with a U, 83 quadrupole couplings lay typically 10% from the measured ones, but small ones can be far off, and in four salts with nearly degenerate d orbitals Fe's Mössbauer splittings were mostly 1.6 to 3 times too large."}, "notes": ["The gradients are for atoms at rest. Vzz is the tensor's principal value of largest size. A coupling is the size of eQVzz/h, for the isotope's tabulated quadrupole moment Q (Stone, IAEA, INDC(NDS)-0833, 2021). A site's number counts its element's sites in the structure's order."], "caution": "Some of these results are doubtful; see the notes after them.", "structure": {"cell": {"a": 14.889, "b": 20.613, "c": 6.864}, "sites": [["Ba", "2a", 0, 0, 0], ["Ba", "4i", 0, 0.3334, 0], ["Ba", "4j", 0, 0.1638, 0.5], ["Sr", "4g", 0.3381, 0, 0], ["Sr", "4h", 0.1767, 0, 0.5], ["Sr", "8p", 0.173, 0.1657, 0], ["Sr", "8q", 0.1657, 0.335, 0.5], ["Ca", "2c", 0.5, 0, 0.5]], "relaxed_in": "r²SCAN", "starting_structure": "a calculated one from the Alexandria database"}, "values": {"sites": {"Ba1": {"Vzz_1e21_V_per_m2": -1.09, "asymmetry": 0.03, "isotope": "137Ba", "quadrupole_coupling_size_MHz": 6.23, "highest_NQR_line_MHz": 3.11}, "Ba2": {"Vzz_1e21_V_per_m2": -1.51, "asymmetry": 0.84, "isotope": "137Ba", "quadrupole_coupling_size_MHz": 8.63, "highest_NQR_line_MHz": 4.79}, "Ba3": {"Vzz_1e21_V_per_m2": -1.23, "asymmetry": 0.83, "isotope": "137Ba", "quadrupole_coupling_size_MHz": 7.03, "highest_NQR_line_MHz": 3.9}, "Sr1": {"Vzz_1e21_V_per_m2": 1.19, "asymmetry": 0.15, "isotope": "87Sr", "quadrupole_coupling_size_MHz": 8.76, "highest_NQR_line_MHz": 1.46}, "Sr2": {"Vzz_1e21_V_per_m2": 0.36, "asymmetry": 0.6, "isotope": "87Sr", "quadrupole_coupling_size_MHz": 2.62, "highest_NQR_line_MHz": 0.424}, "Sr3": {"Vzz_1e21_V_per_m2": -1.01, "asymmetry": 0.18, "isotope": "87Sr", "quadrupole_coupling_size_MHz": 7.44, "highest_NQR_line_MHz": 1.24}, "Sr4": {"Vzz_1e21_V_per_m2": -1.78, "asymmetry": 0.21, "isotope": "87Sr", "quadrupole_coupling_size_MHz": 13.1, "highest_NQR_line_MHz": 2.18}, "Ca": {"Vzz_1e21_V_per_m2": 0.25, "asymmetry": 0.03, "isotope": "43Ca", "quadrupole_coupling_size_MHz": 0.244, "highest_NQR_line_MHz": 0.052}}}, "ground_state": {"method": "r²SCAN", "program": "dft", "energy_above_hull_meV_per_atom": 7, "magnetic_order": "antiferromagnetic"}, "notes_on_the_results": {"notes": ["At Ba2, a coarser mesh of k-points changes the gradient by 5%.", "At Ba3, a coarser mesh of k-points changes the gradient by 6%.", "At Sr1, Sr2, Sr3, Sr4 and Ca, a coarser mesh of k-points may change the gradient by up to a quarter, or by 0.04 × 10²¹ V/m² where it is small.", "The gradients are those of the magnetic state, whose order, uneven filling of the orbitals or slight distortion can give a site a gradient or an asymmetry that the structure's symmetry forbids. Where it makes a site's atoms differ, the largest is given. Vzz runs from −1.01 to −0.69 at Sr3 and from −1.78 to −1.12 at Sr4. An NQR line leaves out the hyperfine field of that order, which would split it.", "Where the asymmetry is near 1, Vzz's sign and axis say little.", "The remaining notes are on the crystal's structure and ground state.", "Only some starts reach its moments, and DFT often gives such a metal moments that the real one lacks, so this one's may not be real.", "In its magnetic order, a distortion strains the crystal by up to 0.2% and shifts atoms by up to 0.03 Å, which is averaged out in the structure that is given."]}, "run_times": {"this_property": ["r²SCAN single point with electric field gradients, with its SCF unconverged, 4 runs (36 atoms, spin-polarised): from 20 min (30 k-points) to 65 min (60 k-points) on 16 vCPUs (AMD EPYC), summing to 2.7 h.", "r²SCAN single point with electric field gradients, 2 runs (36 atoms, spin-polarised): 26 min (30 k-points) and 47 min (60 k-points) on 32 vCPUs.", "Together these used 82 vCPU-hours."]}}